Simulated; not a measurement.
{"title": "Ligand swap with a co-reactant, on α-cristobalite SiO₂(101) with 4.9 single silanols per nm²: first NbCl₅ binds at O–H and loses Cl as HCl; and in this step AlMe₃ monomer swaps Me for the grafted group's Cl", "sort": "ligand swap with a co-reactant", "process": "Steps of this sort occur in a co-reactant's half-cycle of atomic layer deposition. These molecules and this surface are one of many combinations that were calculated for comparison, and need not be a working process.", "equation": "O–NbCl₄* + AlMe₃ → O–NbMeCl₃* + AlMe₂Cl", "notation": "A star marks what is bound to the surface. The atoms before a grafted atom count the surface's hydrogens that its ligands have taken, and it may be bonded to more. Me is methyl. AlMe₃ arrives as a monomer. Such compounds can form dimers or chains, and the energies leave out what it takes to part those.", "surface": "α-cristobalite SiO₂(101) with 4.9 single silanols per nm², carrying the product of O–H* + NbCl₅ → O–NbCl₄* + HCl. Its Nb atom is bonded to one O and one OH of the face's own", "molecules": ["NbCl₅, niobium pentachloride", "AlMe₃, trimethylaluminium (TMA)"], "series": [{"series": "on α-cristobalite SiO₂(101) with 4.9 single silanols per nm²: first MCl₅ binds at O–H and loses Cl as HCl; and in this step AlMe₃ monomer swaps Me for the grafted group's Cl", "what_changes": "the central atom M", "here": "Nb"}], "method": {"slab": "The slab was cut from the bulk crystal, with two sheets of tetrahedra. Its lowest layers are held at the bulk's places, and their cut bonds are capped with H. Its top was annealed with the learned potential PET-MAD-S 1.6, and r²SCAN+rVV10 then chose among several forms. The cell has r²SCAN+rVV10's own lattice constants. For this record DFT relaxed all but the 40 held atoms of the slab's 116 (NbSi₃₂H₁₅O₆₄Cl₄), in a periodic cell of 12.86 by 12.86 Å at 99° (1.63 nm²) that is 27.5 Å high. Any DFT that went into making the slab beforehand, as for its lattice constants, was done in our DFT code, another plane-wave PAW code.", "dft": "Plane-wave PAW DFT in VASP 6.6.1, with a cutoff of 500 eV, the Γ point alone, Gaussian smearing of 0.01 eV and a dipole correction. Each gas is one molecule in a box, at the same cutoff. The PAW datasets are VASP's Al, C_GW_new, Cl_h, H_GW, Nb_sv_GW, O_GW_new and Si, whose projectors are applied in real space on slabs. Structures were converged on r²SCAN+rVV10's own forces, to 0.03 eV/Å unless a doubt says otherwise, by our optimiser, in which a learned potential only chooses the next point. Each energy is then a single point from a fresh start, with its total moment held at a whole number. Where a closed shell on a slab had orbitals that polarise easily, or a narrow gap, a start with opposed moments was tried too, and a triplet if that won, if the gap was narrow or, in r²SCAN+rVV10, if one atom had filled and empty levels close together. A molecule with a small gap was tried at other total moments. Other methods began from r²SCAN+rVV10's moments, and on a slab kept an open shell's total. The lowest state is given, and that search can miss a lower one. The values in HSE06-D3(BJ), rev-vdW-DF2 and RPBE are such single points on r²SCAN+rVV10's structures, and not those methods' own minima or saddles. RPBE has no dispersion term, so can put a state that dispersion binds, as it does a large adsorbed molecule, far too high. Short launches in RPBE start each run, seed its spins, and print the charges of r²SCAN+rVV10's orbitals, which they then hold still. Their energies and forces, of which VASP can warn, aren't used.", "search": "Paths were searched with the potential PET-MAD (PET-MAD-S 1.6, learned from r²SCAN without spin), with D3(BJ) added. From 4 choices of reacting atoms it relaxed 224 poses with the bonds half made, tried to climb from 35 of them to saddles, and drove the bonds from 20 other starts, and found 29 paths, repeats included. A second learned potential made 173 further searches for saddles and relaxed 200 poses of the adsorbed gas. 4 of the lowest paths were then tried in DFT. The record gives one that runs downhill from the gas if there is one, and otherwise the lowest, preferring those without side reactions. Each saddle has a negative curvature in DFT, and was followed down on both sides. A lower path, or another reaction altogether, may exist. Any barrier between the gas and the path's start wasn't searched for in DFT.", "clusters": "A value “on a cluster” is the slab's in HSE06-D3(BJ), plus the named method's less HSE06-D3(BJ)'s on C3H18AlCl4NbO3Si2, which is cut from each structure around the reacting atoms, with H on its 7 cut bonds. A gas is its own cluster. Those runs are PySCF's, all-electron and scalar-relativistic (X2C), with density fitting and no counterpoise correction. The functionals are in x2c-TZVPPall with added diffuse functions, and the VV10 and rVV10 terms are evaluated on densities that were converged without them. Whatever the cluster leaves out, such as most of a molecule's binding by dispersion, stays the hybrid's. As a test of the cut, the change from r²SCAN+rVV10 to HSE06-D3(BJ) in the barrier differs by 0.01 eV between cluster and slab, or 5% of that value. In six other cases, ωB97M-V's values on a cluster lay a mean 0.07 eV (6%) from its values on the whole slab in our DFT code, mostly binding more, and 0.19 eV (25%) for one adsorption.", "zero_point_terms": "They are harmonic, from the vibrations of 14 atoms at and around the reacting bonds, with all the others held. Each is for r²SCAN+rVV10's own states, and needn't suit a method whose value is between others. None is given for a value whose free molecule isn't wholly among those atoms. DFT's are from central differences of 0.03 Å, which soften the turning of an X–H, so that a free H₂'s or HF's reads up to about 200i cm⁻¹. "}, "known_errors": ["This sort of step hasn't been checked against measurements. Where 17 of our saddles' energies from the gas were set against experiments, mostly for small molecules on silicon and metals, r²SCAN+rVV10 was off by 0.38 eV on average (70% of their mean size), and too low in 16. On the same structures the error was 0.30 eV (55%) in rev-vdW-DF2, 0.28 eV (51%) in RPBE. These checks, and any counts of repeated searches, are from calculations in our DFT code, another code. On our DFT code's structures for 81 cases, VASP's barriers and energies differed from that code's by a mean 0.016 eV in r²SCAN+rVV10 (1.4% of their mean size), by 0.009 eV or less in HSE06-D3(BJ) and RPBE (under 1%), and by 0.031 eV in rev-vdW-DF2 (3%). In the 38 quickest of 64 cases that were repeated whole, r²SCAN+rVV10's values differed by a median 0.013 eV (1%). But three of those searches ended with another path or site, and had values up to fourfold, or 1.5 eV, apart.", "In 97 random steps of this kind, searched with one potential, a second search with twice the tries found a path more than 0.1 eV lower, or one with no barrier, in 16, where barriers averaged 0.9 eV. Three slower ones hadn't ended, and neither search can find a mechanism that wasn't among its routes.", "In our DFT code, a finer k-mesh moved barriers and reaction energies by under 0.01 eV on average (under 1%), and by 0.17 eV at most.", "Energies are electronic ones, extrapolated to no smearing, with no zero-point, thermal or entropy terms and no spin–orbit coupling. They hold for this slab and coverage, and the slab's size wasn't varied for this case."], "reacting_bonds": {"site_and_mechanism": "through a ring of four atoms", "bonds_to_form": ["Nb112–C118", "Al117–Cl115"], "bonds_to_break": ["C118–Al117"], "bonds_free_to_break_or_stay": ["Nb112–Cl115"]}, "outcome": "One saddle was found on the path. The path's largest rise is from the path's end to the products apart.", "values": [{"quantity": "barrier", "definition": "The energy of the saddle less that of the adsorbed complex. The path itself starts 0.11 eV above the latter, and no barrier between those two was calculated.", "eV": {"r²SCAN+rVV10": 0.2, "HSE06-D3(BJ)": 0.11, "rev-vdW-DF2": 0.21, "RPBE": 0.21, "ωB97M-V on a cluster": 0.12}, "agreement": "The slab's 3 methods with dispersion span 0.10 eV, or 50% of r²SCAN+rVV10's value.", "zero_point_term_to_add_eV": {"r²SCAN+rVV10": -0.01}}, {"quantity": "saddle's energy from the gas", "definition": "The energy of the saddle less that of the reactants apart. It's negative where the saddle lies below the gas's level.", "eV": {"r²SCAN+rVV10": -0.85, "HSE06-D3(BJ)": -0.97, "rev-vdW-DF2": -0.73, "RPBE": -0.01, "ωB97M-V on a cluster": -0.96}, "agreement": "The slab's 3 methods with dispersion agree on the sign, and span 0.24 eV, or 28% of r²SCAN+rVV10's value."}, {"quantity": "reverse barrier", "definition": "The energy of the saddle less that of the path's end.", "eV": {"r²SCAN+rVV10": 0.67, "HSE06-D3(BJ)": 0.7, "rev-vdW-DF2": 0.58, "RPBE": 0.64, "ωB97M-V on a cluster": 0.75}, "agreement": "The slab's 3 methods with dispersion span 0.12 eV, or 18% of r²SCAN+rVV10's value.", "zero_point_term_to_add_eV": {"r²SCAN+rVV10": -0.01}}, {"quantity": "largest rise", "definition": "Each method's own largest rise from one state to a later one, between the reactants and the products, among the states that it calculated. In r²SCAN+rVV10 it's from the path's end to the products apart.", "eV": {"r²SCAN+rVV10": 1.28, "HSE06-D3(BJ)": 1.24, "rev-vdW-DF2": 1.1, "RPBE": 0.21, "ωB97M-V on a cluster": 1.29}, "agreement": "The slab's 3 methods with dispersion span 0.18 eV, or 14% of r²SCAN+rVV10's value."}, {"quantity": "adsorption energy", "definition": "The energy of the adsorbed complex less that of the reactants apart. It's negative where the gas binds, before it reacts. Only places near the reacting sites were searched.", "eV": {"r²SCAN+rVV10": -1.05, "HSE06-D3(BJ)": -1.08, "rev-vdW-DF2": -0.94, "RPBE": -0.21, "ωB97M-V on a cluster": -1.08}, "agreement": "The slab's 3 methods with dispersion agree on the sign, and span 0.14 eV, or 13% of r²SCAN+rVV10's value. RPBE, without dispersion, has the same sign as r²SCAN+rVV10."}, {"quantity": "reaction energy", "definition": "The energy of the products apart less that of the reactants apart. It's negative where the step releases energy. The surface after was relaxed from this path's end, and may not be in its lowest form.", "eV": {"r²SCAN+rVV10": -0.24, "HSE06-D3(BJ)": -0.43, "rev-vdW-DF2": -0.21, "RPBE": -0.65, "ωB97M-V on a cluster": -0.41}, "agreement": "The slab's 3 methods with dispersion agree on the sign, and span 0.22 eV, or 92% of r²SCAN+rVV10's value. RPBE, without dispersion, has the same sign as r²SCAN+rVV10."}, {"quantity": "reaction energy to the lowest product found", "definition": "The same equation's energy, to the lowest product of a separate search over sites and conformers, which a learned potential proposed and DFT relaxed. No path to that product was calculated. This case's series take this value. Its route or site, before it relaxed: through a ring of four atoms. In it Nb112 is bonded to O98, C118, Cl114, Cl113, Cl115 and O104; C118 is bonded to H121, H120, H119 and Nb112. It's the lower of the two in r²SCAN+rVV10, but in RPBE the product of the plain reaction energy lies lower.", "eV": {"r²SCAN+rVV10": -0.33, "HSE06-D3(BJ)": -0.4, "rev-vdW-DF2": -0.25, "RPBE": -0.43}, "agreement": "The slab's 3 methods with dispersion agree on the sign, and span 0.15 eV, or 45% of r²SCAN+rVV10's value. RPBE, without dispersion, has the same sign as r²SCAN+rVV10."}, {"quantity": "reaction energy before anything leaves", "definition": "The energy of the path's end less that of the reactants apart.", "eV": {"r²SCAN+rVV10": -1.52, "HSE06-D3(BJ)": -1.67, "rev-vdW-DF2": -1.3, "RPBE": -0.64, "ωB97M-V on a cluster": -1.71}, "agreement": "The slab's 3 methods with dispersion agree on the sign, and span 0.37 eV, or 24% of r²SCAN+rVV10's value. RPBE, without dispersion, has the same sign as r²SCAN+rVV10."}, {"quantity": "desorption energy of what leaves", "definition": "The energy of the products apart less that of the path's end. It includes the surface's relaxation afterwards, and no barrier to it was searched for.", "eV": {"r²SCAN+rVV10": 1.28, "HSE06-D3(BJ)": 1.24, "rev-vdW-DF2": 1.1, "RPBE": -0.01, "ωB97M-V on a cluster": 1.29}, "agreement": "The slab's 3 methods with dispersion agree on the sign, and span 0.18 eV, or 14% of r²SCAN+rVV10's value."}], "rate_constants": {"about": "log₁₀ of rates in s⁻¹ over one saddle at one site, by harmonic transition-state theory. Each takes its method's energies, and r²SCAN+rVV10's quantum vibrations of the atoms that the zero-point terms cover, with those under 50 cm⁻¹ raised to that. The spread is that of the methods with dispersion. It isn't the whole error, since tunnelling, other paths, anharmonic motion and the other atoms' entropy are left out. None is given where a barrier is too low for the theory, or from a molecule that the method binds by under 3kT. They haven't been checked against measurements, and aren't rates of growth or etching.", "tables": [{"of": "From the adsorbed complex over the saddle. The molecule can desorb instead, so this doesn't rank gases by how readily they react. The products lie above this saddle, so the whole step can be far slower.", "rates": [{"celsius": 100, "log10_per_second": {"r²SCAN+rVV10": 9.7, "HSE06-D3(BJ)": 10.9, "rev-vdW-DF2": 9.4, "RPBE": 9.5, "ωB97M-V on a cluster": 10.7}, "spread_in_decades": 1.5}, {"celsius": 200, "log10_per_second": {"r²SCAN+rVV10": 10.2, "HSE06-D3(BJ)": 11.2, "rev-vdW-DF2": 10.0, "RPBE": 10.1, "ωB97M-V on a cluster": 11.1}, "spread_in_decades": 1.2}, {"celsius": 300, "log10_per_second": {"r²SCAN+rVV10": 10.6, "HSE06-D3(BJ)": 11.4, "rev-vdW-DF2": 10.4, "RPBE": 10.5, "ωB97M-V on a cluster": 11.3}, "spread_in_decades": 1.0}, {"celsius": 400, "log10_per_second": {"r²SCAN+rVV10": 10.8, "HSE06-D3(BJ)": 11.5, "rev-vdW-DF2": 10.7, "RPBE": 10.8, "ωB97M-V on a cluster": 11.4}, "spread_in_decades": 0.8}]}, {"of": "Backwards from the path's end over the saddle. The molecule can desorb instead, so this doesn't rank gases by how readily they react.", "rates": [{"celsius": 100, "log10_per_second": {"r²SCAN+rVV10": 3.0, "HSE06-D3(BJ)": 2.6, "rev-vdW-DF2": 4.3, "RPBE": null, "ωB97M-V on a cluster": 2.0}, "spread_in_decades": 2.3}, {"celsius": 200, "log10_per_second": {"r²SCAN+rVV10": 4.9, "HSE06-D3(BJ)": 4.6, "rev-vdW-DF2": 5.9, "RPBE": null, "ωB97M-V on a cluster": 4.1}, "spread_in_decades": 1.8}, {"celsius": 300, "log10_per_second": {"r²SCAN+rVV10": 6.1, "HSE06-D3(BJ)": 5.9, "rev-vdW-DF2": 7.0, "RPBE": null, "ωB97M-V on a cluster": 5.5}, "spread_in_decades": 1.5}, {"celsius": 400, "log10_per_second": {"r²SCAN+rVV10": 7.0, "HSE06-D3(BJ)": 6.8, "rev-vdW-DF2": 7.7, "RPBE": null, "ωB97M-V on a cluster": 6.4}, "spread_in_decades": 1.3}]}]}, "notes": ["HSE06-D3(BJ)'s exact exchange is on VASP's coarser grid (PRECFOCK = Fast). "], "states": {"about": "All of these are r²SCAN+rVV10's, unless a key names another method. An atom's number is its place in the cell, and a bonded neighbour is any atom within about 1.3 times the sum of the covalent radii, which at a saddle can be a mere contact. Energies count from the surface before the step, with any arriving gas far away. An imaginary wavenumber is from DFT's curvature along a direction that the optimiser's model gave, so its size is roughly a lower limit. Stiff vibrations are the harmonic ones above 1300 cm⁻¹, of the atoms around the reacting bonds alone. A slab's gap and edges are those of the whole thin slab at its k-points, surface states and underside included, so they aren't the material's own. Where a molecule has no bound empty level, its LUMO is a state of its box. The dipole is the whole cell's, and is positive where its positive end is on top. Bader's charges are from VASP's smooth valence density, in basins that critic2 found, and in tests lay up to 0.23 e from those of our DFT code (about 6% of Si's, and 10% of H's). ", "in_order": [{"state": "the surface before the step", "is": "a minimum", "lengths_Å": {"Nb112–Cl115": 2.38}, "bonded_neighbours_Å": {"Nb112": "O98 1.90, O104 2.40, Cl116 2.26, Cl114 2.33, Cl113 2.36, Cl115 2.38", "Cl115": "Nb112 2.38"}, "bader_charges_e": {"Nb112": 2.56, "Cl115": -0.56}, "gap_eV": {"r²SCAN+rVV10": 2.74, "HSE06-D3(BJ)": 3.63}, "band_edges_from_the_vacuum_eV": {"r²SCAN+rVV10": {"highest_filled": -7.95, "lowest_empty": -5.21}, "HSE06-D3(BJ)": {"highest_filled": -8.58, "lowest_empty": -4.95}}, "dipole_e_Å": -0.35}, {"state": "the arriving gas", "is": "a molecule of AlC₃H₉", "lengths_Å": {"C118–Al117": 1.95}, "stiff_vibrations_per_cm": [1435, 1441, 3001, 3068, 3096], "bonded_neighbours_Å": {"Al117": "C122 1.95, C118 1.95, C126 1.95", "C118": "H121 1.09, H120 1.10, H119 1.10, Al117 1.95"}, "bader_charges_e": {"Al117": 2.25, "C118": -0.64}, "homo_lumo_gap_eV": {"r²SCAN+rVV10": 5.73, "HSE06-D3(BJ)": 6.39}}, {"state": "the adsorbed complex", "is": "a minimum off the path, the lowest that was found with the gas whole, which may lie at another site", "energy_eV": -1.05, "lengths_Å": {"C118–Al117": 1.97, "Al117–O107": 2.0, "Al117–Si84": 3.33}, "stiff_vibrations_per_cm": [1437, 1443, 2991, 3056, 3084], "bonded_neighbours_Å": {"Si84": "O79 1.60, O88 1.61, O60 1.62, O107 1.66", "O107": "H111 0.98, Si84 1.66, Al117 2.00", "Al117": "C126 1.97, C118 1.97, C122 1.99, O107 2.00", "C118": "H119 1.10, H120 1.10, H121 1.10, Al117 1.97"}, "bader_charges_e": {"Si84": 3.24, "O107": -1.56, "Al117": 2.31, "C118": -0.62, "sum over the atoms from the gas": 0.03}, "gap_eV": {"r²SCAN+rVV10": 0.72, "HSE06-D3(BJ)": 1.58}, "dipole_e_Å": -0.56, "other_bonds_since_the_reactants": "O107–Al117 formed"}, {"state": "the path's start", "is": "a minimum", "energy_eV": -0.94, "lengths_Å": {"Nb112–C118": 2.39, "Al117–Cl115": 2.24, "C118–Al117": 2.15, "Nb112–Cl115": 2.59}, "other_bonds_since_the_reactants": "Nb112–H119 formed, and O104–Nb112 parted"}, {"state": "the saddle", "is": "a saddle", "energy_eV": -0.85, "lengths_Å": {"Nb112–C118": 2.25, "Al117–Cl115": 2.19, "C118–Al117": 2.48, "Nb112–Cl115": 2.71}, "angles_deg": {"Al117–C118–Nb112": 98, "Cl115–Nb112–C118": 77, "C118–Al117–Cl115": 83, "Nb112–Cl115–Al117": 93}, "stiff_vibrations_per_cm": [1415, 1442, 2942, 2992, 3128], "bonded_neighbours_Å": {"Nb112": "O98 1.88, C118 2.25, Cl113 2.31, Cl116 2.33, Cl114 2.34, Cl115 2.71", "Cl115": "Al117 2.19, Nb112 2.71", "Al117": "C126 1.94, C122 1.94, C118 2.48, Cl115 2.19", "C118": "H121 1.09, H120 1.10, H119 1.11, Nb112 2.25, Al117 2.48"}, "bader_charges_e": {"Nb112": 2.47, "Cl115": -0.75, "Al117": 2.28, "C118": -0.57}, "gap_eV": {"r²SCAN+rVV10": 2.35, "HSE06-D3(BJ)": 3.28}, "dipole_e_Å": 0.23, "other_bonds_since_the_reactants": "O104–Nb112 parted"}, {"state": "the path's end", "is": "a minimum", "energy_eV": -1.52, "lengths_Å": {"Nb112–C118": 2.17, "Al117–Cl115": 2.24, "C118–Al117": 3.81, "Nb112–Cl115": 3.02}, "stiff_vibrations_per_cm": [1384, 1429, 2941, 3111, 3172], "bonded_neighbours_Å": {"Nb112": "O98 1.89, C118 2.17, Cl113 2.30, Cl116 2.33, Cl114 2.34, Cl115 3.02", "Cl115": "Al117 2.24, Nb112 3.02", "Al117": "C122 1.94, C126 1.95, O107 1.95, Cl115 2.24", "C118": "H121 1.09, H120 1.09, H119 1.11, Nb112 2.17"}, "bader_charges_e": {"Nb112": 2.45, "Cl115": -0.79, "Al117": 2.32, "C118": -0.4}, "gap_eV": {"r²SCAN+rVV10": 2.25, "HSE06-D3(BJ)": 3.19}, "dipole_e_Å": -0.07, "other_bonds_since_the_reactants": "O107–Al117 formed, and O104–Nb112 parted"}, {"state": "the surface after the step", "is": "a minimum", "lengths_Å": {"Nb112–C118": 2.16}, "stiff_vibrations_per_cm": [1393, 1421, 3000, 3107, 3157], "bonded_neighbours_Å": {"Nb112": "O98 1.84, C118 2.16, Cl113 2.31, Cl114 2.34, Cl116 2.35", "C118": "H121 1.09, H120 1.09, H119 1.10, Nb112 2.16"}, "bader_charges_e": {"Nb112": 2.43, "C118": -0.41}, "gap_eV": {"r²SCAN+rVV10": 3.1, "HSE06-D3(BJ)": 4.03}, "band_edges_from_the_vacuum_eV": {"r²SCAN+rVV10": {"highest_filled": -7.71, "lowest_empty": -4.61}, "HSE06-D3(BJ)": {"highest_filled": -8.33, "lowest_empty": -4.3}}, "dipole_e_Å": -0.05, "other_bonds_since_the_reactants": "O104–Nb112 parted"}, {"state": "the leaving gas", "is": "a molecule of AlC₂H₆Cl", "lengths_Å": {"Al117–Cl115": 2.11}, "bonded_neighbours_Å": {"Cl115": "Al117 2.11", "Al117": "C122 1.94, C126 1.94, Cl115 2.11"}, "bader_charges_e": {"Cl115": -0.83, "Al117": 2.26}, "homo_lumo_gap_eV": {"r²SCAN+rVV10": 5.8, "HSE06-D3(BJ)": 6.47}}]}, "structures": {"about": "Positions in Å of the reacting groups and the atoms that hold them, with the vacuum along +z. The slab is periodic in its plane, so two bonded atoms may be printed a cell apart. The minima and saddles are r²SCAN+rVV10's.", "the path's start": "O98 1.19 11.15 13.85; O107 -0.75 5.24 14.21; Nb112 1.08 10.90 15.69; Cl113 2.45 12.68 16.29; Cl114 2.82 9.37 15.82; Cl115 -0.48 9.00 14.91; Cl116 -0.85 12.12 16.14; Al117 -0.26 8.28 17.03; C118 0.65 10.03 17.88; H119 1.41 10.84 17.94; H120 1.16 9.25 18.46; H121 -0.22 10.40 18.42; C122 0.92 6.73 17.07; H123 1.39 6.56 16.10; H124 0.33 5.83 17.31; H125 1.72 6.81 17.81; C126 -2.02 8.31 17.85; H127 -1.97 8.11 18.93; H128 -2.55 9.26 17.71; H129 -2.66 7.52 17.42", "the saddle": "O98 1.18 11.11 13.86; O107 -0.69 5.29 14.26; Nb112 1.06 10.88 15.72; Cl113 2.28 12.69 16.48; Cl114 2.94 9.47 15.79; Cl115 -0.42 8.84 14.75; Cl116 -0.98 11.94 16.08; Al117 -0.04 7.57 16.50; C118 0.53 9.72 17.58; H119 1.06 10.50 18.17; H120 1.06 8.81 17.91; H121 -0.50 9.73 17.92; C122 1.54 6.45 16.46; H123 2.05 6.49 15.49; H124 1.26 5.41 16.65; H125 2.29 6.72 17.22; C126 -1.68 7.21 17.48; H127 -1.49 7.06 18.54; H128 -2.41 8.02 17.38; H129 -2.15 6.30 17.10", "the path's end": "O98 1.20 11.03 13.90; O107 -0.56 5.50 14.30; Nb112 1.17 11.02 15.79; Cl113 2.37 12.86 16.45; Cl114 3.03 9.60 15.88; Cl115 -0.48 8.62 14.98; Cl116 -0.91 12.07 15.95; Al117 -0.05 6.59 15.83; C118 0.55 9.92 17.57; H119 1.01 10.63 18.29; H120 1.01 8.94 17.71; H121 -0.52 9.88 17.74; C122 1.83 6.22 16.10; H123 2.45 6.52 15.25; H124 1.99 5.15 16.26; H125 2.25 6.73 16.98; C126 -1.51 6.10 17.04; H127 -1.48 6.69 17.97; H128 -2.50 6.27 16.60; H129 -1.46 5.05 17.34"}, "run_times": ["search for the lowest product with the learned potential PET-MAD and D3(BJ), 2 runs (118 to 129 atoms): 459 to 461 s each on 16 vCPUs (AMD EPYC, Intel Xeon).", "first guesses at the step's saddles with the learned potential PET-MAD and D3(BJ), 2 runs (118 to 129 atoms): 356 to 517 s each on 16 vCPUs (AMD EPYC).", "relaxations with a learned potential, and not DFT, 3 runs (116 to 129 atoms): 15 to 53 s each on one shared H100.", "checks of the proposed structures with the learned potential PET-MAD and D3(BJ), 3 runs (118 to 129 atoms): 43 to 1,262 s each on 8 vCPUs (AMD EPYC, Intel Xeon).", "search for the step's paths with the learned potential PET-MAD and D3(BJ) (129 atoms): 7,559 s on 16 vCPUs (AMD EPYC).", "searches for saddles and their ends with a learned potential, and not DFT, 3 runs (129 atoms): 30 to 202 s each on one shared H100.", "single points of a molecule or a capped cluster in HSE06-D3(BJ), ωB97M-V, r²SCAN+rVV10, in a triple-zeta basis, in PySCF, 5 runs (19 to 32 atoms): 164 to 739 s each on 16 vCPUs (AMD EPYC, Intel Xeon).", "single points of a molecule or a capped cluster in HSE06-D3(BJ), ωB97M-V, r²SCAN+rVV10, in a triple-zeta basis, in PySCF, 2 runs (10 to 13 atoms): 45 to 136 s each on 8 vCPUs (AMD EPYC)."]}